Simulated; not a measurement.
{"material": "NiP on Ge(001)", "family": "metallic compounds on silicon and germanium", "design": {"semiconductor": "Ge", "face": "(001)", "contact": "NiP"}, "name": "NiP on Ge(001)", "semiconductor": "Ge", "semiconductor_face": "(001)", "contact": "NiP", "contact_structure": "relaxed from COD 1537574", "contact_space_group": "Pbca", "spin": "none, so any magnetic order is left out", "terminating_element": null, "segregated_element": null, "method": "Periodic cells of alternating semiconductor and contact, each with two interfaces and its own orientation of the contact, which takes the strain. The learned potential PET-MAD chose each cell's endings and arrangement. Our DFT code then relaxed all but the semiconductor's middle in r²SCAN (PAW, 480 eV). A barrier joins r²SCAN's Fermi level to the bulk's HSE06 band edges through the electrostatic potential in that middle, with spin–orbit coupling in the valence edge. It and the interface energy are means of the cell's two interfaces. The interface energy is against the bulk semiconductor and the strained contact, whose strain energy is the learned potential's, at the chemical potentials given, which are in the middle of any range that is left free, and against the pure element for any added atoms. That with no reservoir has each cell at the potentials that favour it least, of those that the two crystals allow. A relaxation has settled once its forces are under 0.12 eV/Å and the next step promises under 0.03 eV, or once they are under 0.35 eV/Å and two steps have gained under 0.03 eV.", "check_against_measurements": {"summary": "This method failed its comparison with measurements on such contacts. Against published barriers of 12 compound contacts on Si and Ge, half of them sputtered nitrides and most with one reading, it was 0.30 eV off (root mean square). The difference between two contacts was 0.36 eV off, which is worse than the 0.26 eV of predicting none, and had the right sign in only 7 of 18 pairs that differ by 0.2 eV or more. Three of the nitrides, including the worst miss, had an amorphous layer at the interface, which the calculation lacks, but it fails without them too. SiGe and interface energies are unchecked. So these values are this method's, and aren't known to be a real contact's.", "properties": {}}, "known_limit": "In the comparison with measurements, six of the seven contacts on Ge whose electron barriers were calculated under 0.35 eV measure 0.49 to 0.60 eV. So a low calculated electron barrier on Ge, or a high one for holes, is probably not a real contact's.", "notes": ["every interface is clean and at 0 K; the search lets the outer 3 to 4 Å of each crystal mix, which for a reactive metal can take up most or all of the contact, as that may be only 11 Å thick", "the search is short and can miss the lowest arrangement, and the barriers have no image lowering or band bending", "the k-mesh is shifted to leave out the zone's centre, so states at a band's very edge aren't sampled; a negative barrier means that the Fermi level lies in the band, and its size is rough", "VASP supplied the band edges' small steps from the k-mesh to the true extrema, and the spin–orbit shift"], "electron_barrier_eV": 0.56, "hole_barrier_eV": 0.09, "hse06_band_gap_eV": 0.65, "interface_energy_J_per_m2": 1.12, "interface_energy_with_no_reservoir_J_per_m2": 1.33, "values_are": "means over the cells", "cells_without_a_result": 0, "barrier_standard_error_eV": 0.08, "barrier_standard_error_is": "from the 0.14 eV by which such a contact's cells usually scatter", "chemical_potentials_against_the_elements_eV": {"Ge": 0.0, "Ni": -0.47, "P": -0.47}, "cells": [{"contact_face": "(110)", "contact_strains_percent": [0.4, -4.6], "area_angstrom2": 96.6, "formula": "Ge96Ni56P51", "electron_barrier_eV": 0.49, "hole_barrier_eV": 0.16, "interface_energy_J_per_m2": 1.05, "k_mesh": [4, 2, 1], "largest_force_eV_per_angstrom": 0.106, "relaxation_settled": true, "thickest_mixed_layer_angstrom": 0.0, "contact_atoms": 107, "contact_atoms_over_3.6_angstrom_from_the_semiconductors": 69, "structure_from_the_learned_potential": {"lattice_angstrom": [[8.027, 0.0, 0.0], [0.0, 12.04, 0.0], [1.637, -3.697, 36.612]], "species": ["Ni", "Ni", "Ni", "Ni", "P", "P", "P", "Ni", "Ni", "Ni", "P", "Ni", "P", "P", "P", "P", "P", "Ni", "Ni", "Ni", "P", "Ni", "Ni", "Ni", "P", "Ni", "Ni", "Ge", "Ge", "Ge", "Ge", "Ge", "Ge", "Ge", "Ge", "Ge", "Ge", "Ge", "Ge", "Ge", "Ge", "Ge", "Ge", "Ge", "Ge", "Ge", "Ge", "Ge", "Ge", "Ge", "Ge", "Ge", "Ge", "Ge", "Ge", "Ge", "Ge", "Ge", "Ge", "Ge", "Ge", "Ge", "Ge", "Ge", "Ge", "Ge", "Ge", "Ge", "Ge", "Ge", "Ge", "Ge", "Ge", "Ge", "Ge", "Ge", "Ge", "Ge", "Ge", "Ge", "Ge", "Ge", "Ge", "Ge", "Ge", "Ge", "Ge", "Ge", "Ge", "Ge", "Ge", "Ge", "Ge", "Ge", "Ge", "Ge", "Ge", "Ge", "Ge", "Ge", "Ge", "Ge", "Ge", "Ge", "Ge", "Ge", "Ge", "Ge", "Ge", "Ge", "Ge", "Ge", "Ge", "Ge", "Ge", "Ge", "Ge", "Ge", "Ge", "Ge", "Ge", "Ge", "Ge", "P", "Ni", "Ni", "Ni", "P", "Ni", "Ni", "P", "P", "Ni", "Ni", "Ni", "P", "P", "P", "P", "Ni", "P", "Ni", "P", "Ni", "Ni", "P", "P", "Ni", "Ni", "Ni", "Ni", "P", "P", "P", "P", "Ni", "Ni", "Ni", "Ni", "P", "P", "P", "P", "Ni", "Ni", "Ni", "Ni", "P", "P", "P", "P", "Ni", "Ni", "Ni", "Ni", "P", "P", "P", "P", "Ni", "Ni", "Ni", "Ni", "P", "P", "P", "P", "Ni", "Ni", "Ni", "Ni", "P", "P", "P", "P", "Ni", "Ni", "Ni", "Ni", "P", "P", "P", "P"], "cartesian_positions_angstrom": [[6.502, 7.253, -15.403], [6.273, 1.138, -15.3], [2.242, 1.138, -15.236], [2.544, 7.236, -15.203], [0.843, 2.88, -15.124], [0.728, 8.701, -15.048], [3.118, 3.26, -14.827], [1.23, 10.847, -14.595], [1.562, 4.902, -14.583], [5.679, 4.94, -14.604], [2.989, 9.425, -14.491], [5.225, 10.923, -14.451], [7.668, 5.872, -14.016], [7.286, 11.669, -13.878], [5.957, 2.812, -13.768], [5.674, 8.662, -13.732], [3.456, 5.886, -13.664], [8.007, 1.645, -13.527], [4.047, 1.538, -13.639], [7.671, 7.891, -13.222], [1.904, 0.431, -13.17], [3.703, 7.962, -12.973], [4.089, 3.953, -12.904], [7.581, 4.039, -12.924], [4.457, 11.721, -12.377], [2.547, 10.467, -12.478], [6.321, 10.357, -12.36], [0.404, 9.548, -11.818], [7.891, 6.039, -11.529], [3.919, 6.02, -11.327], [8.083, 2.429, -11.336], [4.15, 9.349, -11.15], [4.085, 2.165, -11.32], [6.293, 10.009, -10.003], [2.014, 10.036, -9.967], [1.865, 6.004, -10.009], [5.991, 6.02, -9.981], [6.1, 2.015, -9.937], [2.036, 2.041, -9.962], [1.991, 7.997, -8.558], [6.027, 12.024, -8.568], [1.974, 12.066, -8.559], [6.096, 8.016, -8.545], [6.005, 4.02, -8.526], [1.991, 4.032, -8.524], [4.035, 8.04, -7.154], [4.004, 12.038, -7.139], [8.008, 12.038, -7.105], [0.027, 8.01, -7.077], [4.003, 4.044, -7.101], [8.013, 4.019, -7.099], [4.012, 2.015, -5.697], [4.017, 6.048, -5.687], [4.011, 10.034, -5.698], [-0.003, 2.01, -5.68], [0.004, 6.009, -5.665], [0.003, 10.031, -5.677], [6.02, 10.033, -4.257], [6.02, 2.007, -4.257], [6.02, 6.02, -4.257], [2.007, 10.033, -4.257], [2.007, 2.007, -4.257], [2.007, 6.02, -4.257], [6.02, 12.04, -2.838], [6.02, 4.013, -2.838], [6.02, 8.027, -2.838], [2.007, 12.04, -2.838], [2.007, 4.013, -2.838], [2.007, 8.027, -2.838], [0.0, 8.027, -1.419], [0.0, 0.0, -1.419], [0.0, 4.013, -1.419], [4.013, 8.027, -1.419], [4.013, 0.0, -1.419], [4.013, 4.013, -1.419], [0.0, 10.033, 0.0], [0.0, 2.007, 0.0], [0.0, 6.02, 0.0], [4.013, 10.033, 0.0], [4.013, 2.007, 0.0], [4.013, 6.02, 0.0], [2.007, 6.02, 1.419], [2.007, 10.033, 1.419], [2.007, 2.007, 1.419], [6.02, 6.02, 1.419], [6.02, 10.033, 1.419], [6.02, 2.007, 1.419], [2.007, 8.027, 2.838], [2.007, 12.04, 2.838], [2.007, 4.013, 2.838], [6.02, 8.027, 2.838], [6.02, 12.04, 2.838], [6.02, 4.013, 2.838], [4.013, 4.013, 4.257], [4.013, 8.027, 4.257], [4.013, 0.0, 4.257], [8.027, 4.013, 4.257], [8.027, 8.027, 4.257], [8.027, 0.0, 4.257], [4.022, 6.003, 5.731], [4.027, 10.029, 5.655], [4.044, 2.025, 5.71], [7.957, 6.016, 5.65], [8.055, 10.032, 5.667], [8.02, 2.012, 5.709], [1.913, 5.963, 7.04], [2.04, 10.049, 7.082], [6.035, 10.007, 7.067], [2.018, 2.074, 7.112], [6.051, 6.04, 7.213], [6.031, 2.001, 7.215], [2.01, 7.957, 8.4], [1.978, 0.061, 8.465], [5.999, 11.946, 8.552], [6.137, 8.098, 8.612], [1.7, 4.052, 8.59], [6.12, 4.025, 8.706], [4.014, 7.74, 9.835], [3.865, 4.77, 9.794], [8.035, 11.802, 9.891], [3.94, 11.83, 9.932], [0.223, 8.273, 10.048], [7.688, 4.621, 10.824], [3.18, 9.74, 10.815], [1.795, 3.772, 10.892], [5.527, 3.758, 11.098], [1.032, 10.221, 11.248], [3.634, 2.644, 11.329], [4.328, 6.263, 11.651], [0.208, 6.625, 11.899], [6.168, 1.747, 11.946], [6.213, 7.479, 12.068], [4.171, 0.632, 12.061], [0.1, 0.575, 12.05], [4.561, 8.845, 12.207], [2.231, 5.724, 12.279], [2.122, 11.838, 12.458], [0.685, 2.662, 12.482], [0.537, 8.695, 12.724], [2.495, 9.662, 13.184], [4.85, 10.868, 13.208], [2.688, 3.577, 13.168], [4.892, 4.754, 13.145], [6.776, 3.557, 13.223], [6.647, 9.508, 13.3], [7.293, 5.692, 13.804], [7.147, 11.633, 13.817], [5.371, 6.97, 14.042], [5.535, 1.155, 14.033], [1.46, 7.163, 14.034], [1.548, 1.248, 14.063], [3.466, 8.057, 14.361], [3.58, 2.028, 14.475], [1.958, 5.031, 14.683], [1.889, 11.114, 14.752], [3.974, 4.218, 15.175], [3.899, 10.225, 15.17], [8.038, 4.221, 15.322], [7.982, 10.209, 15.32], [6.376, 2.699, 15.338], [6.319, 8.633, 15.376], [0.53, 8.059, 15.893], [0.553, 2.081, 15.856], [6.963, 6.493, 15.91], [6.924, 0.489, 15.934], [2.954, 6.524, 15.992], [2.92, 0.524, 16.073], [4.962, 5.735, 16.464], [4.94, 11.713, 16.454], [3.34, 2.706, 16.756], [3.264, 8.697, 16.715], [5.362, 3.56, 17.159], [5.283, 9.505, 17.162], [1.387, 3.547, 17.339], [1.308, 9.506, 17.367], [7.716, 5.045, 17.418], [7.712, 11.069, 17.388], [1.931, 5.726, 17.928], [1.919, 11.679, 17.878], [0.208, 7.21, 17.984], [0.284, 1.214, 17.918], [4.221, 7.182, 18.077], [4.318, 1.2, 18.067], [6.236, 8.01, 18.515], [6.339, 2.034, 18.455], [4.636, 5.028, 18.788], [4.682, 11.038, 18.734], [6.645, 4.24, 19.229], [6.695, 10.168, 19.172], [2.674, 4.24, 19.444], [2.712, 10.219, 19.335], [1.093, 2.66, 19.4], [0.977, 8.698, 19.481], [3.188, 8.004, 19.917], [3.322, 2.073, 19.906], [1.517, 6.508, 20.044], [1.642, 0.512, 19.953], [5.534, 6.553, 20.171], [5.766, 0.469, 19.995], [7.564, 5.718, 20.611], [7.739, 11.638, 20.508], [6.168, 2.647, 20.741], [5.907, 8.751, 20.841]]}, "structure_relaxed_in_r2scan": {"lattice_angstrom": [[8.027, 0.0, 0.0], [0.0, 12.04, 0.0], [1.592, -3.675, 36.579]], "species": ["Ni", "Ni", "Ni", "Ni", "P", "P", "P", "Ni", "Ni", "Ni", "P", "Ni", "P", "P", "P", "P", "P", "Ni", "Ni", "Ni", "P", "Ni", "Ni", "Ni", "P", "Ni", "Ni", "Ge", "Ge", "Ge", "Ge", "Ge", "Ge", "Ge", "Ge", "Ge", "Ge", "Ge", "Ge", "Ge", "Ge", "Ge", "Ge", "Ge", "Ge", "Ge", "Ge", "Ge", "Ge", "Ge", "Ge", "Ge", "Ge", "Ge", "Ge", "Ge", "Ge", "Ge", "Ge", "Ge", "Ge", "Ge", "Ge", "Ge", "Ge", "Ge", "Ge", "Ge", "Ge", "Ge", "Ge", "Ge", "Ge", "Ge", "Ge", "Ge", "Ge", "Ge", "Ge", "Ge", "Ge", "Ge", "Ge", "Ge", "Ge", "Ge", "Ge", "Ge", "Ge", "Ge", "Ge", "Ge", "Ge", "Ge", "Ge", "Ge", "Ge", "Ge", "Ge", "Ge", "Ge", "Ge", "Ge", "Ge", "Ge", "Ge", "Ge", "Ge", "Ge", "Ge", "Ge", "Ge", "Ge", "Ge", "Ge", "Ge", "Ge", "Ge", "Ge", "Ge", "Ge", "Ge", "Ge", "P", "Ni", "Ni", "Ni", "P", "Ni", "Ni", "P", "P", "Ni", "Ni", "Ni", "P", "P", "P", "P", "Ni", "P", "Ni", "P", "Ni", "Ni", "P", "P", "Ni", "Ni", "Ni", "Ni", "P", "P", "P", "P", "Ni", "Ni", "Ni", "Ni", "P", "P", "P", "P", "Ni", "Ni", "Ni", "Ni", "P", "P", "P", "P", "Ni", "Ni", "Ni", "Ni", "P", "P", "P", "P", "Ni", "Ni", "Ni", "Ni", "P", "P", "P", "P", "Ni", "Ni", "Ni", "Ni", "P", "P", "P", "P", "Ni", "Ni", "Ni", "Ni", "P", "P", "P", "P"], "cartesian_positions_angstrom": [[6.486, 7.246, -15.38], [6.243, 1.132, -15.276], [2.26, 1.127, -15.222], [2.551, 7.243, -15.192], [0.844, 2.859, -15.14], [0.737, 8.681, -15.066], [3.09, 3.269, -14.782], [1.167, 10.818, -14.498], [1.516, 4.89, -14.581], [5.669, 4.885, -14.59], [2.995, 9.462, -14.462], [5.175, 10.861, -14.413], [7.637, 5.86, -14.001], [7.233, 11.66, -13.871], [5.97, 2.8, -13.751], [5.674, 8.632, -13.692], [3.392, 5.876, -13.624], [8.011, 1.624, -13.542], [4.057, 1.535, -13.606], [7.69, 7.867, -13.234], [1.933, 0.459, -13.142], [3.688, 7.952, -12.964], [4.102, 3.956, -12.877], [7.601, 4.018, -12.912], [4.451, 11.728, -12.337], [2.554, 10.482, -12.428], [6.268, 10.348, -12.326], [0.418, 9.589, -11.922], [7.915, 5.999, -11.545], [3.944, 5.972, -11.321], [8.09, 2.414, -11.342], [4.164, 9.319, -11.128], [4.083, 2.161, -11.312], [6.333, 10.031, -9.98], [1.984, 10.061, -9.968], [1.877, 6.013, -10.035], [6.026, 6.034, -9.999], [6.108, 2.017, -9.948], [2.034, 2.04, -9.954], [1.976, 7.996, -8.576], [6.032, 12.038, -8.559], [1.985, 12.071, -8.543], [6.088, 8.015, -8.546], [6.013, 4.034, -8.539], [1.994, 4.048, -8.531], [4.022, 8.048, -7.162], [4.014, 12.035, -7.132], [8.015, 12.044, -7.101], [0.022, 8.022, -7.078], [4.008, 4.047, -7.11], [8.016, 4.021, -7.107], [4.012, 2.017, -5.701], [4.017, 6.048, -5.694], [4.009, 10.033, -5.698], [-0.003, 2.015, -5.681], [0.006, 6.011, -5.671], [0.004, 10.039, -5.678], [6.02, 10.033, -4.257], [6.02, 2.007, -4.257], [6.02, 6.02, -4.257], [2.007, 10.033, -4.257], [2.007, 2.007, -4.257], [2.007, 6.02, -4.257], [6.02, 12.04, -2.838], [6.02, 4.013, -2.838], [6.02, 8.027, -2.838], [2.007, 12.04, -2.838], [2.007, 4.013, -2.838], [2.007, 8.027, -2.838], [0.0, 8.027, -1.419], [0.0, 0.0, -1.419], [0.0, 4.013, -1.419], [4.013, 8.027, -1.419], [4.013, 0.0, -1.419], [4.013, 4.013, -1.419], [0.0, 10.033, 0.0], [0.0, 2.007, 0.0], [0.0, 6.02, 0.0], [4.013, 10.033, 0.0], [4.013, 2.007, 0.0], [4.013, 6.02, 0.0], [2.007, 6.02, 1.419], [2.007, 10.033, 1.419], [2.007, 2.007, 1.419], [6.02, 6.02, 1.419], [6.02, 10.033, 1.419], [6.02, 2.007, 1.419], [2.007, 8.027, 2.838], [2.007, 12.04, 2.838], [2.007, 4.013, 2.838], [6.02, 8.027, 2.838], [6.02, 12.04, 2.838], [6.02, 4.013, 2.838], [4.013, 4.013, 4.257], [4.013, 8.027, 4.257], [4.013, 0.0, 4.257], [8.027, 4.013, 4.257], [8.027, 8.027, 4.257], [8.027, 0.0, 4.257], [4.032, 6.003, 5.722], [4.031, 10.029, 5.667], [4.032, 2.032, 5.709], [7.962, 6.013, 5.641], [8.066, 10.03, 5.676], [8.008, 2.014, 5.704], [1.92, 5.979, 7.03], [2.049, 10.063, 7.108], [6.051, 10.0, 7.069], [2.001, 2.073, 7.117], [6.058, 6.039, 7.206], [6.024, 1.995, 7.202], [2.004, 7.958, 8.411], [2.004, 0.08, 8.502], [6.032, 11.947, 8.543], [6.15, 8.092, 8.617], [1.674, 4.073, 8.575], [6.159, 4.012, 8.67], [4.031, 7.757, 9.838], [3.884, 4.844, 9.787], [8.058, 11.796, 9.91], [3.996, 11.802, 9.925], [0.223, 8.276, 10.067], [7.686, 4.625, 10.789], [3.181, 9.759, 10.803], [1.846, 3.878, 10.883], [5.539, 3.786, 11.067], [1.053, 10.203, 11.251], [3.637, 2.65, 11.314], [4.37, 6.298, 11.698], [0.229, 6.611, 11.93], [6.122, 1.734, 11.891], [6.251, 7.505, 12.114], [4.139, 0.638, 12.061], [0.075, 0.598, 12.083], [4.593, 8.859, 12.149], [2.284, 5.755, 12.297], [2.104, 11.841, 12.465], [0.727, 2.68, 12.466], [0.57, 8.68, 12.741], [2.547, 9.688, 13.154], [4.892, 10.873, 13.193], [2.722, 3.582, 13.148], [4.929, 4.729, 13.117], [6.799, 3.521, 13.194], [6.681, 9.499, 13.305], [7.291, 5.674, 13.814], [7.158, 11.648, 13.867], [5.361, 6.966, 14.066], [5.561, 1.188, 13.999], [1.505, 7.16, 14.046], [1.561, 1.26, 14.056], [3.49, 8.091, 14.356], [3.588, 2.005, 14.48], [2.006, 5.03, 14.681], [1.894, 11.116, 14.746], [4.055, 4.185, 15.136], [3.915, 10.226, 15.157], [8.089, 4.191, 15.279], [7.992, 10.192, 15.326], [6.37, 2.732, 15.325], [6.33, 8.644, 15.364], [0.541, 8.058, 15.888], [0.548, 2.066, 15.865], [6.958, 6.504, 15.907], [6.869, 0.53, 15.967], [2.982, 6.529, 15.982], [2.898, 0.534, 16.087], [4.973, 5.725, 16.452], [4.905, 11.721, 16.466], [3.348, 2.707, 16.749], [3.269, 8.707, 16.716], [5.356, 3.57, 17.176], [5.288, 9.529, 17.153], [1.403, 3.566, 17.319], [1.32, 9.505, 17.358], [7.716, 5.021, 17.38], [7.697, 11.06, 17.375], [1.933, 5.736, 17.923], [1.879, 11.672, 17.873], [0.181, 7.179, 17.974], [0.255, 1.205, 17.906], [4.184, 7.16, 18.064], [4.28, 1.189, 18.081], [6.21, 8.0, 18.48], [6.317, 2.017, 18.448], [4.642, 5.02, 18.778], [4.666, 11.044, 18.735], [6.648, 4.215, 19.208], [6.665, 10.152, 19.167], [2.692, 4.235, 19.41], [2.709, 10.185, 19.305], [1.056, 2.679, 19.373], [0.93, 8.706, 19.46], [3.176, 7.988, 19.938], [3.271, 2.073, 19.908], [1.486, 6.53, 20.035], [1.588, 0.517, 19.917], [5.502, 6.562, 20.126], [5.723, 0.483, 20.019], [7.538, 5.714, 20.597], [7.698, 11.639, 20.485], [6.121, 2.642, 20.741], [5.858, 8.726, 20.812]]}}, {"contact_face": "(110)", "contact_strains_percent": [1.2, -5.4], "area_angstrom2": 96.6, "formula": "Ge108Ni56P50", "electron_barrier_eV": 0.59, "hole_barrier_eV": 0.06, "interface_energy_J_per_m2": 1.15, "k_mesh": [6, 2, 1], "largest_force_eV_per_angstrom": 0.064, "relaxation_settled": true, "thickest_mixed_layer_angstrom": 0.0, "contact_atoms": 106, "contact_atoms_over_3.6_angstrom_from_the_semiconductors": 69, "structure_from_the_learned_potential": {"lattice_angstrom": [[4.013, 4.013, 0.0], [-12.04, 12.04, 0.0], [0.209, 0.371, 39.343]], "species": ["Ni", "Ni", "Ni", "Ni", "P", "P", "P", "P", "P", "Ni", "Ni", "Ni", "Ni", "P", "Ni", "P", "Ni", "P", "Ni", "Ni", "P", "P", "Ni", "Ni", "P", "Ni", "Ni", "Ge", "Ge", "Ge", "Ge", "Ge", "Ge", "Ge", "Ge", "Ge", "Ge", "Ge", "Ge", "Ge", "Ge", "Ge", "Ge", "Ge", "Ge", "Ge", "Ge", "Ge", "Ge", "Ge", "Ge", "Ge", "Ge", "Ge", "Ge", "Ge", "Ge", "Ge", "Ge", "Ge", "Ge", "Ge", "Ge", "Ge", "Ge", "Ge", "Ge", "Ge", "Ge", "Ge", "Ge", "Ge", "Ge", "Ge", "Ge", "Ge", "Ge", "Ge", "Ge", "Ge", "Ge", "Ge", "Ge", "Ge", "Ge", "Ge", "Ge", "Ge", "Ge", "Ge", "Ge", "Ge", "Ge", "Ge", "Ge", "Ge", "Ge", "Ge", "Ge", "Ge", "Ge", "Ge", "Ge", "Ge", "Ge", "Ge", "Ge", "Ge", "Ge", "Ge", "Ge", "Ge", "Ge", "Ge", "Ge", "Ge", "Ge", "Ge", "Ge", "Ge", "Ge", "Ge", "Ge", "Ge", "Ge", "Ge", "Ge", "Ge", "Ge", "Ge", "Ge", "Ge", "Ge", "Ge", "Ge", "Ni", "Ni", "P", "Ni", "Ni", "P", "P", "Ni", "Ni", "P", "Ni", "P", "Ni", "P", "Ni", "Ni", "Ni", "P", "Ni", "P", "P", "P", "P", "Ni", "Ni", "Ni", "Ni", "P", "P", "P", "P", "Ni", "Ni", "Ni", "Ni", "P", "P", "P", "P", "Ni", "Ni", "Ni", "Ni", "P", "P", "P", "P", "Ni", "Ni", "Ni", "Ni", "P", "P", "P", "P", "Ni", "Ni", "Ni", "Ni", "P", "P", "P", "P", "Ni", "Ni", "Ni", "Ni", "P", "P", "P", "P", "Ni", "Ni", "Ni", "Ni", "P", "P", "P", "P"], "cartesian_positions_angstrom": [[-2.699, 4.829, -16.888], [0.244, 2.1, -16.782], [-8.763, 11.014, -16.731], [-5.728, 7.98, -16.585], [-9.551, 13.86, -16.59], [-3.56, 7.918, -16.512], [1.312, 4.015, -16.197], [-0.605, 8.372, -15.976], [-4.773, 9.997, -15.903], [3.558, 3.657, -16.004], [-2.406, 9.673, -15.864], [-5.57, 12.766, -15.813], [0.529, 6.427, -15.873], [-10.546, 10.746, -15.314], [-3.896, 6.28, -15.151], [-1.539, 5.484, -15.116], [-6.788, 9.392, -14.942], [-7.382, 11.517, -15.003], [-9.434, 12.558, -14.81], [-0.334, 3.555, -14.683], [0.362, 1.261, -14.628], [-5.969, 7.349, -14.384], [-1.906, 7.562, -14.408], [1.951, 4.768, -14.245], [-2.318, 2.921, -14.016], [-3.824, 10.305, -13.884], [-6.9, 13.222, -13.782], [-4.568, 12.531, -13.455], [-3.9, 7.79, -13.072], [-0.16, 7.879, -12.827], [-8.669, 12.062, -12.688], [3.478, 4.31, -12.565], [0.467, 4.089, -12.576], [-4.027, 10.037, -11.634], [-7.852, 14.168, -11.59], [-8.096, 9.993, -11.496], [-3.976, 5.928, -11.436], [-0.009, 6.052, -11.21], [0.071, 2.146, -11.137], [-6.016, 10.016, -10.148], [-2.044, 10.005, -10.102], [-5.991, 14.044, -9.966], [-9.853, 14.028, -9.953], [-2.052, 5.988, -9.894], [-1.993, 2.102, -9.808], [-6.032, 8.018, -8.66], [-6.033, 11.989, -8.614], [-2.053, 8.056, -8.564], [-9.971, 12.024, -8.516], [2.069, 4.015, -8.508], [-2.027, 4.065, -8.39], [-4.012, 12.03, -7.183], [-4.06, 8.044, -7.149], [-7.983, 12.004, -7.101], [-11.99, 12.048, -7.089], [-0.065, 8.055, -7.073], [0.042, 4.024, -7.075], [-8.023, 9.999, -5.692], [-8.013, 14.033, -5.687], [-4.029, 6.055, -5.681], [-4.02, 10.044, -5.707], [0.009, 2.01, -5.666], [-0.0, 6.037, -5.667], [-2.007, 10.033, -4.257], [-6.02, 10.033, -4.257], [2.007, 6.02, -4.257], [-2.007, 6.02, -4.257], [-6.02, 14.047, -4.257], [2.007, 2.007, -4.257], [-6.02, 8.027, -2.838], [-6.02, 12.04, -2.838], [-2.007, 4.013, -2.838], [-2.007, 8.027, -2.838], [-10.033, 12.04, -2.838], [2.007, 4.013, -2.838], [0.0, 8.027, -1.419], [-4.013, 8.027, -1.419], [4.013, 4.013, -1.419], [0.0, 4.013, -1.419], [-4.013, 12.04, -1.419], [-8.027, 12.04, -1.419], [-4.013, 6.02, 0.0], [-4.013, 10.033, 0.0], [0.0, 2.007, 0.0], [0.0, 6.02, 0.0], [-8.027, 10.033, 0.0], [-8.027, 14.047, 0.0], [2.007, 6.02, 1.419], [-2.007, 6.02, 1.419], [-6.02, 14.047, 1.419], [2.007, 2.007, 1.419], [-2.007, 10.033, 1.419], [-6.02, 10.033, 1.419], [-2.007, 4.013, 2.838], [-2.007, 8.027, 2.838], [-10.033, 12.04, 2.838], [2.007, 4.013, 2.838], [-6.02, 8.027, 2.838], [-6.02, 12.04, 2.838], [4.013, 4.013, 4.257], [0.0, 4.013, 4.257], [-4.013, 12.04, 4.257], [-8.027, 12.04, 4.257], [0.0, 8.027, 4.257], [-4.013, 8.027, 4.257], [0.001, 2.012, 5.73], [0.046, 6.016, 5.708], [-8.073, 10.026, 5.673], [-8.066, 14.063, 5.677], [-3.948, 6.012, 5.661], [-4.054, 10.032, 5.665], [-1.984, 9.987, 6.975], [-6.083, 10.038, 7.094], [-10.094, 10.051, 7.093], [-1.952, 5.992, 7.136], [2.014, 2.059, 7.176], [-1.991, 2.018, 7.215], [-6.028, 7.935, 8.39], [-1.954, 8.057, 8.471], [-6.203, 12.065, 8.535], [-10.059, 12.048, 8.535], [-1.965, 4.039, 8.671], [2.0, 4.033, 8.711], [-4.083, 11.9, 9.708], [-3.996, 7.996, 9.786], [-4.043, 4.104, 10.011], [-11.972, 12.081, 10.058], [-8.205, 11.918, 10.169], [0.015, 4.01, 10.206], [-7.489, 9.733, 11.132], [-4.476, 9.957, 11.152], [-7.376, 14.027, 11.251], [-3.85, 6.167, 11.4], [-0.119, 6.251, 11.64], [0.568, 1.515, 12.009], [-9.139, 12.869, 12.352], [-0.189, 3.728, 12.458], [-5.709, 7.123, 12.581], [-5.967, 9.292, 12.815], [-2.104, 6.488, 12.986], [-2.068, 2.686, 12.955], [-8.383, 8.773, 13.202], [-3.674, 10.492, 13.256], [-6.612, 13.537, 13.378], [-8.664, 14.582, 13.563], [2.784, 4.663, 13.51], [-2.48, 8.563, 13.691], [-0.114, 7.771, 13.718], [-9.514, 11.336, 13.886], [-4.545, 7.623, 14.44], [-10.481, 13.337, 14.37], [-1.61, 4.372, 14.434], [0.764, 4.049, 14.47], [-7.568, 10.391, 14.579], [-3.409, 5.677, 14.548], [-5.324, 10.04, 14.768], [-0.456, 6.129, 15.078], [-6.5, 12.233, 15.159], [1.716, 6.062, 15.159], [-7.286, 15.086, 15.295], [-4.256, 11.949, 15.36], [-1.313, 9.221, 15.457], [-0.283, 1.043, 15.594], [-6.279, 7.168, 15.88], [-2.991, 7.957, 16.118], [-9.038, 13.847, 16.007], [0.976, 2.752, 16.342], [-4.982, 8.836, 16.622], [-2.153, 5.883, 16.502], [-8.143, 11.879, 16.601], [-1.85, 3.621, 16.647], [-7.877, 9.646, 16.742], [-3.977, 4.757, 17.201], [-10.018, 10.8, 17.151], [0.27, 6.518, 17.202], [-5.761, 12.578, 17.287], [-2.747, 9.684, 17.512], [3.25, 3.617, 17.273], [1.236, 4.536, 17.684], [-4.769, 10.645, 17.878], [-5.549, 7.397, 18.22], [0.503, 1.302, 18.025], [-0.477, 3.274, 18.394], [-6.529, 9.414, 18.569], [-3.572, 6.413, 18.635], [-9.576, 12.42, 18.627], [-1.351, 6.146, 18.672], [-7.351, 12.134, 18.764], [-2.455, 8.27, 19.24], [-8.491, 14.332, 19.15], [-0.232, 7.998, 19.282], [-6.264, 14.043, 19.289], [-3.326, 11.152, 19.512], [2.729, 5.011, 19.339], [-2.262, 3.014, 19.691], [-8.313, 9.113, 19.887], [-5.034, 9.887, 20.223], [0.97, 3.78, 20.025], [-1.052, 4.736, 20.399], [-7.045, 10.808, 20.636], [-4.079, 7.899, 20.711], [-10.083, 13.887, 20.628], [-3.845, 5.648, 20.714], [-9.842, 11.655, 20.762], [-5.974, 6.787, 21.266], [0.06, 0.768, 21.172], [-1.654, 8.535, 21.409], [-7.701, 14.586, 21.31], [-4.77, 11.668, 21.571], [1.181, 5.586, 21.288], [-0.813, 6.465, 21.788], [-6.797, 12.619, 21.897], [-7.528, 9.374, 22.315], [-1.534, 3.242, 22.032]]}, "structure_relaxed_in_r2scan": {"lattice_angstrom": [[4.013, 4.013, 0.0], [-12.04, 12.04, 0.0], [0.146, 0.301, 39.237]], "species": ["Ni", "Ni", "Ni", "Ni", "P", "P", "P", "P", "P", "Ni", "Ni", "Ni", "Ni", "P", "Ni", "P", "Ni", "P", "Ni", "Ni", "P", "P", "Ni", "Ni", "P", "Ni", "Ni", "Ge", "Ge", "Ge", "Ge", "Ge", "Ge", "Ge", "Ge", "Ge", "Ge", "Ge", "Ge", "Ge", "Ge", "Ge", "Ge", "Ge", "Ge", "Ge", "Ge", "Ge", "Ge", "Ge", "Ge", "Ge", "Ge", "Ge", "Ge", "Ge", "Ge", "Ge", "Ge", "Ge", "Ge", "Ge", "Ge", "Ge", "Ge", "Ge", "Ge", "Ge", "Ge", "Ge", "Ge", "Ge", "Ge", "Ge", "Ge", "Ge", "Ge", "Ge", "Ge", "Ge", "Ge", "Ge", "Ge", "Ge", "Ge", "Ge", "Ge", "Ge", "Ge", "Ge", "Ge", "Ge", "Ge", "Ge", "Ge", "Ge", "Ge", "Ge", "Ge", "Ge", "Ge", "Ge", "Ge", "Ge", "Ge", "Ge", "Ge", "Ge", "Ge", "Ge", "Ge", "Ge", "Ge", "Ge", "Ge", "Ge", "Ge", "Ge", "Ge", "Ge", "Ge", "Ge", "Ge", "Ge", "Ge", "Ge", "Ge", "Ge", "Ge", "Ge", "Ge", "Ge", "Ge", "Ge", "Ge", "Ni", "Ni", "P", "Ni", "Ni", "P", "P", "Ni", "Ni", "P", "Ni", "P", "Ni", "P", "Ni", "Ni", "Ni", "P", "Ni", "P", "P", "P", "P", "Ni", "Ni", "Ni", "Ni", "P", "P", "P", "P", "Ni", "Ni", "Ni", "Ni", "P", "P", "P", "P", "Ni", "Ni", "Ni", "Ni", "P", "P", "P", "P", "Ni", "Ni", "Ni", "Ni", "P", "P", "P", "P", "Ni", "Ni", "Ni", "Ni", "P", "P", "P", "P", "Ni", "Ni", "Ni", "Ni", "P", "P", "P", "P", "Ni", "Ni", "Ni", "Ni", "P", "P", "P", "P"], "cartesian_positions_angstrom": [[-2.592, 4.809, -16.801], [0.343, 1.991, -16.571], [-8.709, 11.15, -16.75], [-5.634, 7.97, -16.509], [-9.448, 13.757, -16.514], [-3.481, 7.999, -16.501], [1.353, 3.967, -16.109], [-0.513, 8.363, -15.81], [-4.654, 9.986, -15.85], [3.603, 3.562, -15.907], [-2.273, 9.701, -15.855], [-5.436, 12.824, -15.821], [0.635, 6.39, -15.821], [-10.428, 10.822, -15.247], [-3.845, 6.346, -15.176], [-1.58, 5.76, -15.076], [-6.657, 9.371, -14.87], [-7.18, 11.489, -15.011], [-9.147, 12.52, -14.695], [-0.618, 3.817, -14.842], [0.736, 0.952, -14.59], [-5.919, 7.323, -14.293], [-2.001, 7.757, -14.307], [1.736, 4.769, -14.141], [-2.331, 2.892, -13.888], [-3.722, 10.201, -13.815], [-6.718, 13.205, -13.803], [-4.464, 12.439, -13.398], [-3.931, 7.776, -12.935], [-0.212, 7.895, -12.75], [-8.278, 12.02, -12.605], [3.454, 4.267, -12.704], [0.18, 4.0, -12.644], [-4.043, 10.024, -11.544], [-7.988, 14.191, -11.492], [-8.072, 9.911, -11.413], [-4.015, 5.913, -11.343], [-0.11, 5.988, -11.227], [-0.028, 2.064, -11.183], [-6.017, 10.032, -10.052], [-2.068, 10.002, -10.02], [-6.036, 14.079, -9.957], [-9.978, 14.056, -9.921], [-2.087, 5.985, -9.833], [-2.078, 2.053, -9.84], [-6.033, 8.017, -8.596], [-6.06, 12.031, -8.58], [-2.067, 8.044, -8.51], [-10.0, 12.046, -8.505], [2.01, 4.024, -8.489], [-2.065, 4.019, -8.408], [-4.031, 12.046, -7.159], [-4.064, 8.034, -7.107], [-8.012, 12.025, -7.086], [-12.027, 12.049, -7.094], [-0.07, 8.037, -7.056], [-0.007, 4.004, -7.07], [-8.026, 10.014, -5.685], [-8.019, 14.046, -5.681], [-4.027, 6.036, -5.667], [-4.022, 10.048, -5.697], [0.003, 2.002, -5.663], [-0.008, 6.02, -5.664], [-2.007, 10.033, -4.257], [-6.02, 10.033, -4.257], [2.007, 6.02, -4.257], [-2.007, 6.02, -4.257], [-6.02, 14.047, -4.257], [2.007, 2.007, -4.257], [-6.02, 8.027, -2.838], [-6.02, 12.04, -2.838], [-2.007, 4.013, -2.838], [-2.007, 8.027, -2.838], [-10.033, 12.04, -2.838], [2.007, 4.013, -2.838], [0.0, 8.027, -1.419], [-4.013, 8.027, -1.419], [4.013, 4.013, -1.419], [0.0, 4.013, -1.419], [-4.013, 12.04, -1.419], [-8.027, 12.04, -1.419], [-4.013, 6.02, 0.0], [-4.013, 10.033, 0.0], [0.0, 2.007, 0.0], [0.0, 6.02, 0.0], [-8.027, 10.033, 0.0], [-8.027, 14.047, 0.0], [2.007, 6.02, 1.419], [-2.007, 6.02, 1.419], [-6.02, 14.047, 1.419], [2.007, 2.007, 1.419], [-2.007, 10.033, 1.419], [-6.02, 10.033, 1.419], [-2.007, 4.013, 2.838], [-2.007, 8.027, 2.838], [-10.033, 12.04, 2.838], [2.007, 4.013, 2.838], [-6.02, 8.027, 2.838], [-6.02, 12.04, 2.838], [4.013, 4.013, 4.257], [0.0, 4.013, 4.257], [-4.013, 12.04, 4.257], [-8.027, 12.04, 4.257], [0.0, 8.027, 4.257], [-4.013, 8.027, 4.257], [0.017, 2.003, 5.721], [0.048, 6.02, 5.686], [-8.037, 10.027, 5.678], [-8.038, 14.056, 5.673], [-3.945, 6.017, 5.653], [-4.007, 10.041, 5.664], [-1.95, 10.03, 7.004], [-6.024, 10.03, 7.082], [-10.063, 10.036, 7.092], [-1.942, 6.006, 7.101], [2.041, 2.022, 7.156], [-1.989, 2.021, 7.171], [-5.949, 7.986, 8.434], [-1.92, 8.064, 8.431], [-6.074, 12.041, 8.512], [-10.015, 12.019, 8.543], [-1.939, 4.045, 8.608], [2.01, 4.021, 8.634], [-3.986, 11.99, 9.777], [-3.902, 8.064, 9.821], [-4.002, 4.128, 9.94], [-11.99, 12.172, 10.002], [-8.066, 11.909, 10.085], [0.039, 4.03, 10.134], [-7.457, 9.79, 11.29], [-4.198, 10.053, 11.236], [-7.75, 14.08, 11.201], [-3.785, 6.161, 11.35], [-0.063, 6.281, 11.537], [0.471, 1.62, 11.989], [-9.312, 12.896, 12.397], [-0.265, 3.862, 12.409], [-5.674, 7.155, 12.496], [-5.748, 9.291, 12.743], [-1.994, 6.315, 12.908], [-2.082, 2.727, 12.891], [-8.729, 9.096, 13.194], [-3.389, 10.253, 13.424], [-6.877, 13.58, 13.292], [-8.846, 14.612, 13.607], [2.671, 4.692, 13.47], [-2.41, 8.316, 13.681], [-0.144, 7.723, 13.772], [-9.612, 11.268, 13.843], [-4.621, 7.677, 14.423], [-10.587, 13.281, 14.42], [-1.712, 4.367, 14.452], [0.668, 4.079, 14.447], [-7.59, 10.507, 14.51], [-3.471, 5.703, 14.414], [-5.34, 10.098, 14.708], [-0.502, 6.07, 15.1], [-6.574, 12.351, 15.117], [1.652, 6.096, 15.109], [-7.314, 14.952, 15.348], [-4.325, 12.073, 15.178], [-1.386, 9.258, 15.407], [-0.398, 0.991, 15.56], [-6.408, 7.188, 15.789], [-3.043, 7.919, 16.088], [-9.155, 13.826, 16.015], [0.852, 2.737, 16.309], [-5.056, 8.828, 16.568], [-2.222, 5.85, 16.493], [-8.177, 11.89, 16.591], [-1.885, 3.596, 16.624], [-7.875, 9.668, 16.667], [-4.063, 4.752, 17.176], [-10.022, 10.784, 17.154], [0.24, 6.506, 17.201], [-5.759, 12.576, 17.21], [-2.77, 9.688, 17.436], [3.19, 3.598, 17.247], [1.194, 4.51, 17.69], [-4.781, 10.637, 17.832], [-5.561, 7.385, 18.18], [0.457, 1.268, 17.993], [-0.516, 3.246, 18.375], [-6.533, 9.398, 18.51], [-3.579, 6.41, 18.592], [-9.598, 12.411, 18.599], [-1.377, 6.094, 18.663], [-7.351, 12.108, 18.72], [-2.452, 8.274, 19.176], [-8.522, 14.3, 19.122], [-0.249, 7.957, 19.25], [-6.275, 13.997, 19.241], [-3.316, 11.124, 19.464], [2.702, 4.97, 19.33], [-2.282, 2.97, 19.659], [-8.302, 9.087, 19.847], [-5.024, 9.858, 20.149], [0.949, 3.733, 20.009], [-1.062, 4.68, 20.405], [-7.022, 10.769, 20.592], [-4.071, 7.862, 20.638], [-10.115, 13.833, 20.632], [-3.78, 5.603, 20.666], [-9.866, 11.612, 20.684], [-5.96, 6.759, 21.211], [0.029, 0.687, 21.173], [-1.609, 8.519, 21.346], [-7.696, 14.517, 21.251], [-4.688, 11.63, 21.529], [1.225, 5.541, 21.272], [-0.79, 6.452, 21.749], [-6.722, 12.58, 21.823], [-7.451, 9.361, 22.276], [-1.436, 3.169, 22.056]]}}, {"contact_face": "(001)", "contact_strains_percent": [1.2, -4.6], "area_angstrom2": 96.6, "formula": "Ge102Ni47P42", "electron_barrier_eV": 0.61, "hole_barrier_eV": 0.04, "interface_energy_J_per_m2": 1.17, "k_mesh": [4, 2, 1], "largest_force_eV_per_angstrom": 0.093, "relaxation_settled": true, "thickest_mixed_layer_angstrom": 1.0, "contact_atoms": 89, "contact_atoms_over_3.6_angstrom_from_the_semiconductors": 48, "structure_from_the_learned_potential": {"lattice_angstrom": [[8.027, 0.0, 0.0], [0.0, 12.04, 0.0], [0.284, 2.162, 35.409]], "species": ["P", "P", "P", "P", "P", "P", "P", "P", "P", "P", "P", "P", "Ni", "Ni", "Ni", "Ni", "Ni", "Ni", "Ni", "Ni", "Ni", "Ni", "Ni", "Ni", "P", "P", "P", "Ge", "Ge", "Ge", "Ge", "Ge", "Ge", "Ge", "Ge", "Ge", "Ge", "Ge", "Ge", "Ge", "Ge", "Ge", "Ge", "Ge", "Ge", "Ge", "Ge", "Ge", "Ge", "Ge", "Ge", "Ge", "Ge", "Ge", "Ge", "Ge", "Ge", "Ge", "Ge", "Ge", "Ge", "Ge", "Ge", "Ge", "Ge", "Ge", "Ge", "Ge", "Ge", "Ge", "Ge", "Ge", "Ge", "Ge", "Ge", "Ge", "Ge", "Ge", "Ge", "Ge", "Ge", "Ge", "Ge", "Ge", "Ge", "Ge", "Ge", "Ge", "Ge", "Ge", "Ge", "Ge", "Ge", "Ge", "Ge", "Ge", "Ge", "Ge", "Ge", "Ge", "Ge", "Ge", "Ge", "Ge", "Ge", "Ge", "Ge", "Ge", "Ge", "Ge", "Ge", "Ge", "Ge", "Ge", "Ge", "Ge", "Ge", "Ge", "Ge", "Ge", "Ge", "Ge", "Ge", "Ge", "Ge", "Ge", "P", "Ge", "Ge", "P", "P", "Ni", "Ni", "Ni", "Ni", "Ni", "Ni", "Ni", "Ni", "Ni", "Ni", "Ni", "P", "P", "P", "P", "P", "P", "Ge", "P", "P", "P", "P", "P", "Ni", "Ni", "Ni", "Ni", "Ni", "Ni", "Ni", "Ni", "Ni", "Ni", "Ni", "Ni", "P", "P", "P", "P", "P", "P", "P", "P", "P", "P", "P", "P", "P", "Ni", "Ni", "Ni", "Ni", "Ni", "Ni", "Ni", "Ni", "Ni", "Ni", "Ni", "Ni"], "cartesian_positions_angstrom": [[-0.022, 5.109, -15.263], [5.561, 8.751, -15.368], [2.791, 6.879, -15.328], [5.187, 3.048, -15.184], [7.999, 11.093, -15.224], [2.816, 0.699, -15.073], [0.22, 7.66, -14.38], [8.034, 2.101, -14.236], [5.312, 5.947, -14.298], [2.966, 3.56, -14.15], [2.501, 10.172, -14.197], [5.707, 11.653, -14.114], [4.571, 9.738, -13.688], [0.433, 9.671, -13.6], [5.922, 1.744, -13.583], [6.225, 7.88, -13.475], [3.197, 5.661, -13.509], [1.956, 1.756, -13.327], [2.302, 7.954, -13.43], [0.944, 4.095, -13.534], [7.225, 5.676, -13.173], [7.762, 0.076, -13.195], [4.926, 3.98, -13.001], [3.685, 11.951, -13.151], [7.054, 3.497, -12.49], [1.33, 6.08, -12.234], [4.266, 8.006, -12.271], [4.076, 1.872, -11.765], [7.63, 7.634, -11.569], [8.031, 10.375, -11.407], [7.882, 1.542, -11.288], [4.089, 10.295, -11.324], [4.315, 5.752, -11.265], [2.064, 1.987, -10.155], [2.197, 5.938, -10.008], [2.017, 10.106, -9.987], [5.854, 1.871, -9.901], [6.337, 6.069, -9.937], [6.063, 10.129, -9.877], [1.988, 8.026, -8.632], [2.0, 3.938, -8.615], [6.095, 3.981, -8.594], [2.043, 0.055, -8.561], [5.974, 8.049, -8.509], [5.991, 12.035, -8.378], [4.038, 4.025, -7.182], [8.023, 8.034, -7.141], [0.029, 3.981, -7.119], [3.957, 8.037, -7.12], [0.043, 0.022, -7.092], [3.973, 0.005, -7.034], [4.012, 2.045, -5.684], [4.006, 6.018, -5.704], [3.995, 10.021, -5.663], [0.01, 2.007, -5.664], [0.007, 6.019, -5.705], [0.016, 10.034, -5.691], [6.02, 10.033, -4.257], [6.02, 2.007, -4.257], [6.02, 6.02, -4.257], [2.007, 10.033, -4.257], [2.007, 2.007, -4.257], [2.007, 6.02, -4.257], [6.02, 12.04, -2.838], [6.02, 4.013, -2.838], [6.02, 8.027, -2.838], [2.007, 12.04, -2.838], [2.007, 4.013, -2.838], [2.007, 8.027, -2.838], [0.0, 8.027, -1.419], [0.0, 0.0, -1.419], [0.0, 4.013, -1.419], [4.013, 8.027, -1.419], [4.013, 0.0, -1.419], [4.013, 4.013, -1.419], [0.0, 10.033, 0.0], [0.0, 2.007, 0.0], [0.0, 6.02, 0.0], [4.013, 10.033, 0.0], [4.013, 2.007, 0.0], [4.013, 6.02, 0.0], [2.007, 6.02, 1.419], [2.007, 10.033, 1.419], [2.007, 2.007, 1.419], [6.02, 6.02, 1.419], [6.02, 10.033, 1.419], [6.02, 2.007, 1.419], [2.007, 8.027, 2.838], [2.007, 12.04, 2.838], [2.007, 4.013, 2.838], [6.02, 8.027, 2.838], [6.02, 12.04, 2.838], [6.02, 4.013, 2.838], [4.013, 4.013, 4.257], [4.013, 8.027, 4.257], [4.013, 0.0, 4.257], [8.027, 4.013, 4.257], [8.027, 8.027, 4.257], [8.027, 0.0, 4.257], [3.966, 6.027, 5.682], [4.031, 10.033, 5.696], [3.984, 1.999, 5.67], [7.996, 6.014, 5.697], [8.047, 10.036, 5.698], [8.061, 2.012, 5.67], [6.026, 1.971, 7.011], [6.042, 10.065, 7.122], [5.96, 5.987, 7.095], [1.97, 6.035, 7.151], [2.01, 2.021, 7.162], [2.034, 10.026, 7.153], [6.242, 0.064, 8.514], [5.965, 8.017, 8.486], [5.885, 3.916, 8.444], [1.924, 8.029, 8.629], [1.968, 4.048, 8.611], [2.14, -0.007, 8.586], [4.246, 0.082, 9.928], [7.852, 4.028, 9.847], [-0.137, 7.986, 10.034], [3.982, 7.998, 9.969], [8.24, -0.102, 10.126], [3.999, 3.966, 10.088], [4.453, 10.041, 11.259], [7.278, 5.961, 11.285], [7.13, 9.857, 11.48], [4.016, 1.93, 11.453], [4.607, 6.078, 11.429], [8.31, 2.123, 11.309], [1.525, 11.333, 12.308], [1.9, 4.88, 12.44], [4.924, 2.865, 13.381], [2.531, 1.24, 13.055], [0.932, 3.021, 13.419], [5.321, 9.302, 13.36], [6.078, 6.807, 13.332], [0.007, 5.351, 13.488], [2.096, 6.894, 13.445], [3.4, 10.834, 13.347], [-0.504, 11.209, 13.406], [1.196, 9.336, 13.304], [3.908, 5.184, 13.53], [0.58, 0.953, 14.244], [0.08, 7.488, 14.058], [5.97, 4.708, 14.191], [3.224, 8.735, 14.085], [2.936, 3.297, 14.274], [5.434, 11.346, 14.184], [6.394, 1.249, 12.673], [5.708, 8.059, 15.117], [0.388, 4.082, 15.294], [2.985, 12.207, 15.066], [2.984, 6.15, 15.284], [0.338, 10.129, 15.178], [5.055, 6.016, 15.9], [-0.29, 2.025, 16.131], [2.418, 10.061, 15.851], [0.946, 6.12, 16.113], [3.657, 2.094, 16.106], [6.3, 10.124, 15.98], [2.407, 4.176, 16.465], [5.072, 12.189, 16.276], [-0.314, 8.181, 16.198], [6.427, 4.065, 16.414], [1.106, 12.078, 16.292], [3.795, 8.102, 16.332], [5.734, 2.1, 15.252], [4.458, 3.83, 17.316], [7.108, 11.966, 17.185], [1.736, 8.046, 17.125], [1.66, 2.122, 17.214], [4.261, 10.257, 17.158], [6.93, 6.164, 17.194], [4.345, 6.945, 18.17], [7.17, 2.865, 18.215], [1.897, 10.945, 18.078], [1.472, 5.294, 18.221], [4.281, 1.258, 18.175], [7.021, 9.211, 18.073], [-0.562, 4.867, 19.107], [2.232, 0.981, 19.08], [4.996, 9.071, 18.928], [3.532, 4.888, 19.057], [6.294, 0.953, 19.072], [1.054, 9.052, 18.984], [5.177, 3.091, 19.471], [-0.119, 11.201, 19.227], [2.35, 6.984, 19.447], [1.205, 3.199, 19.211], [3.785, 11.173, 19.326], [6.326, 7.036, 19.21]]}, "structure_relaxed_in_r2scan": {"lattice_angstrom": [[8.027, 0.0, 0.0], [0.0, 12.04, 0.0], [0.25, 2.131, 35.442]], "species": ["P", "P", "P", "P", "P", "P", "P", "P", "P", "P", "P", "P", "Ni", "Ni", "Ni", "Ni", "Ni", "Ni", "Ni", "Ni", "Ni", "Ni", "Ni", "Ni", "P", "P", "P", "Ge", "Ge", "Ge", "Ge", "Ge", "Ge", "Ge", "Ge", "Ge", "Ge", "Ge", "Ge", "Ge", "Ge", "Ge", "Ge", "Ge", "Ge", "Ge", "Ge", "Ge", "Ge", "Ge", "Ge", "Ge", "Ge", "Ge", "Ge", "Ge", "Ge", "Ge", "Ge", "Ge", "Ge", "Ge", "Ge", "Ge", "Ge", "Ge", "Ge", "Ge", "Ge", "Ge", "Ge", "Ge", "Ge", "Ge", "Ge", "Ge", "Ge", "Ge", "Ge", "Ge", "Ge", "Ge", "Ge", "Ge", "Ge", "Ge", "Ge", "Ge", "Ge", "Ge", "Ge", "Ge", "Ge", "Ge", "Ge", "Ge", "Ge", "Ge", "Ge", "Ge", "Ge", "Ge", "Ge", "Ge", "Ge", "Ge", "Ge", "Ge", "Ge", "Ge", "Ge", "Ge", "Ge", "Ge", "Ge", "Ge", "Ge", "Ge", "Ge", "Ge", "Ge", "Ge", "Ge", "Ge", "Ge", "Ge", "P", "Ge", "Ge", "P", "P", "Ni", "Ni", "Ni", "Ni", "Ni", "Ni", "Ni", "Ni", "Ni", "Ni", "Ni", "P", "P", "P", "P", "P", "P", "Ge", "P", "P", "P", "P", "P", "Ni", "Ni", "Ni", "Ni", "Ni", "Ni", "Ni", "Ni", "Ni", "Ni", "Ni", "Ni", "P", "P", "P", "P", "P", "P", "P", "P", "P", "P", "P", "P", "P", "Ni", "Ni", "Ni", "Ni", "Ni", "Ni", "Ni", "Ni", "Ni", "Ni", "Ni", "Ni"], "cartesian_positions_angstrom": [[-0.026, 5.094, -15.325], [5.51, 8.912, -15.343], [2.845, 6.818, -15.346], [5.157, 3.03, -15.152], [8.075, 11.029, -15.248], [2.807, 0.749, -15.052], [0.254, 7.602, -14.382], [8.06, 2.065, -14.291], [5.293, 5.981, -14.303], [3.002, 3.52, -14.131], [2.476, 10.188, -14.217], [5.689, 11.65, -14.126], [4.513, 9.744, -13.609], [0.419, 9.632, -13.614], [5.979, 1.774, -13.573], [6.234, 7.914, -13.515], [3.192, 5.616, -13.512], [1.957, 1.741, -13.267], [2.336, 7.938, -13.46], [0.953, 4.061, -13.572], [7.276, 5.703, -13.283], [7.755, 0.054, -13.232], [4.973, 4.014, -12.953], [3.673, 11.968, -13.142], [7.094, 3.534, -12.489], [1.33, 6.127, -12.258], [4.292, 7.985, -12.271], [4.133, 1.879, -11.714], [7.559, 7.522, -11.541], [7.985, 10.323, -11.437], [7.902, 1.537, -11.32], [4.068, 10.297, -11.296], [4.322, 5.758, -11.248], [2.082, 1.98, -10.166], [2.188, 5.95, -10.008], [1.977, 10.074, -10.008], [5.889, 1.854, -9.896], [6.289, 6.076, -9.852], [6.058, 10.11, -9.874], [1.981, 8.023, -8.62], [2.003, 3.936, -8.624], [6.092, 3.958, -8.568], [2.047, 0.029, -8.586], [5.952, 8.06, -8.466], [6.006, 12.02, -8.371], [4.029, 4.014, -7.174], [8.02, 8.034, -7.129], [0.039, 3.972, -7.114], [3.94, 8.041, -7.096], [0.059, 0.023, -7.096], [3.974, -0.002, -7.047], [4.011, 2.032, -5.685], [4.003, 6.01, -5.703], [3.988, 10.028, -5.657], [0.016, 2.002, -5.663], [0.007, 6.014, -5.706], [0.021, 10.035, -5.692], [6.02, 10.033, -4.257], [6.02, 2.007, -4.257], [6.02, 6.02, -4.257], [2.007, 10.033, -4.257], [2.007, 2.007, -4.257], [2.007, 6.02, -4.257], [6.02, 12.04, -2.838], [6.02, 4.013, -2.838], [6.02, 8.027, -2.838], [2.007, 12.04, -2.838], [2.007, 4.013, -2.838], [2.007, 8.027, -2.838], [0.0, 8.027, -1.419], [0.0, 0.0, -1.419], [0.0, 4.013, -1.419], [4.013, 8.027, -1.419], [4.013, 0.0, -1.419], [4.013, 4.013, -1.419], [0.0, 10.033, 0.0], [0.0, 2.007, 0.0], [0.0, 6.02, 0.0], [4.013, 10.033, 0.0], [4.013, 2.007, 0.0], [4.013, 6.02, 0.0], [2.007, 6.02, 1.419], [2.007, 10.033, 1.419], [2.007, 2.007, 1.419], [6.02, 6.02, 1.419], [6.02, 10.033, 1.419], [6.02, 2.007, 1.419], [2.007, 8.027, 2.838], [2.007, 12.04, 2.838], [2.007, 4.013, 2.838], [6.02, 8.027, 2.838], [6.02, 12.04, 2.838], [6.02, 4.013, 2.838], [4.013, 4.013, 4.257], [4.013, 8.027, 4.257], [4.013, 0.0, 4.257], [8.027, 4.013, 4.257], [8.027, 8.027, 4.257], [8.027, 0.0, 4.257], [3.992, 6.025, 5.687], [4.016, 10.032, 5.687], [3.984, 2.002, 5.666], [8.005, 6.014, 5.701], [8.04, 10.033, 5.693], [8.063, 2.013, 5.659], [6.03, 1.98, 6.993], [6.025, 10.053, 7.107], [5.982, 5.999, 7.125], [1.988, 6.028, 7.136], [2.005, 2.027, 7.148], [2.023, 10.025, 7.141], [6.162, 0.061, 8.48], [5.96, 8.041, 8.514], [5.963, 3.905, 8.451], [1.946, 8.02, 8.6], [2.01, 4.045, 8.601], [2.029, 0.002, 8.56], [4.146, 0.088, 9.865], [7.93, 3.974, 9.899], [-0.106, 7.973, 10.013], [3.971, 7.995, 9.998], [8.097, -0.111, 10.084], [4.063, 3.963, 10.041], [4.267, 10.096, 11.268], [7.308, 5.958, 11.262], [7.3, 9.852, 11.519], [4.037, 1.928, 11.44], [4.681, 6.045, 11.381], [8.391, 2.055, 11.417], [1.665, 11.262, 12.156], [1.977, 4.848, 12.514], [4.898, 2.945, 13.526], [2.465, 1.225, 12.933], [0.949, 3.022, 13.584], [5.49, 9.496, 13.145], [6.154, 6.887, 13.328], [0.074, 5.4, 13.464], [2.173, 6.912, 13.605], [3.446, 10.893, 13.444], [-0.377, 11.191, 13.485], [1.303, 9.32, 13.155], [4.002, 5.291, 13.498], [0.65, 0.903, 14.301], [0.146, 7.549, 13.994], [6.051, 4.75, 14.168], [3.339, 8.781, 14.084], [2.951, 3.457, 14.301], [5.541, 11.538, 14.109], [6.212, 1.299, 12.468], [5.5, 8.24, 14.944], [0.282, 4.2, 15.331], [2.829, 12.282, 15.02], [3.109, 5.999, 15.395], [0.4, 9.825, 15.078], [5.27, 6.199, 15.722], [-0.247, 2.088, 15.959], [2.414, 10.101, 15.862], [1.015, 6.207, 16.152], [3.685, 2.067, 15.968], [6.359, 10.186, 15.741], [2.4, 4.159, 16.53], [5.122, 12.161, 16.478], [-0.539, 8.065, 16.154], [6.396, 4.095, 16.461], [1.114, 12.135, 16.457], [3.721, 8.042, 16.366], [5.776, 1.776, 15.098], [4.449, 3.689, 17.368], [7.148, 11.731, 17.246], [1.602, 8.249, 16.979], [1.613, 2.164, 17.211], [4.265, 10.233, 17.176], [6.914, 6.134, 17.24], [4.211, 7.031, 18.271], [7.197, 2.825, 18.125], [1.913, 10.942, 18.138], [1.432, 5.333, 18.25], [4.294, 1.361, 18.141], [6.997, 9.246, 18.008], [-0.634, 4.819, 19.068], [2.286, 1.04, 19.056], [5.029, 9.113, 18.962], [3.505, 4.841, 18.996], [6.34, 0.949, 18.975], [1.052, 8.998, 18.966], [5.166, 3.056, 19.576], [-0.191, 11.095, 19.326], [2.34, 6.905, 19.594], [1.208, 3.234, 19.183], [3.665, 11.073, 19.484], [6.219, 6.976, 19.268]]}}], "notes_on_the_results": {"notes": ["the search could add or remove atoms at the chemical potentials given, as if from a reservoir, and the interface energy includes what that gained; had the two crystals been their only source, with pure elements left over, the same cells would give 1.33 J/m², or less if those elements reacted in turn"]}, "run_times": ["structure search with the learned potential PET-MAD, 3 runs (191 to 214 atoms): 795 to 963 s each on 16 vCPUs (AMD EPYC, Intel Xeon).", "r²SCAN relaxation in our DFT code, 2 runs (191 to 203 atoms): 371 to 795 s each on 16 vCPUs (Intel Xeon).", "r²SCAN single point in our DFT code (203 atoms): 905 s on 60 vCPUs (Intel Xeon).", "r²SCAN relaxation in our DFT code (214 atoms): 778 s on 60 vCPUs (AMD EPYC).", "r²SCAN single point in our DFT code, 2 runs (191 to 214 atoms): 211 to 496 s each on 60 vCPUs (Intel Xeon)."]}